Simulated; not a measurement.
{"formula": "Y6NpO12", "space_group": "R-3", "property": "magnetic ground state among collinear orders", "method": {"name": "r²SCAN", "program": "dft", "known_error": "On compounds of Ce, Yb and the actinides in our tests, it told rightly whether a magnet has a net moment or is an antiferromagnet in 29 of 41, and gave moments to 30 of 43 that have no magnetic order."}, "notes": ["The moments are spins alone, and a site's is that within a sphere whose radius is about 0.4 of its atom's shortest bond.", "A label such as O2 counts that element's sites, in the structure's order.", "The values with spin–orbit coupling rest on a further run, with no atom moved and the spins started along c. All the others leave it out. A small change in an actinide's spin doesn't show that the coupling matters little.", "A partly filled 5f shell has several states in r²SCAN, and a calculation can end in one that is up to 0.1 eV per atom above the lowest, with another gap and another ranking of the magnetic orders.", "The moments on neptunium are the spins alone, without the orbital moment, which opposes the spin and is usually as large or larger. The real moments on neptunium, and their order, may be quite different, or they may vanish.", "r²SCAN puts the filled 5f levels of neptunium too high and the empty ones too low, so the real gap may be much wider than r²SCAN's, as it was by 1.5 to 2 eV in our tests of three dioxides.", "With spin–orbit coupling a gap in r²SCAN is usually too narrow, so it needn't be nearer the real one than the gap without."], "caution": "Some of these results are doubtful; see the notes after them.", "structure": {"cell": {"a": 9.913, "c": 9.384}, "sites": [["Y", "18f", 0.0384, 0.2517, 0.6418], ["Np", "3a", 0, 0, 0], ["O", "18f", 0.0304, 0.2213, 0.3985], ["O", "18f", 0.0372, 0.1949, 0.887]], "relaxed_in": "r²SCAN", "starting_structure": "a calculated one from the Alexandria database"}, "values": {"magnetic_order": "ferromagnetic", "kind_of_order_is_decided_in_this_method": false, "net_moment_μB_per_formula_unit": 1.0, "magnetisation_T": 0.044, "site_moments_μB": {"Np": 1.02, "O2": -0.04}, "with_spin_orbit": {"sizes_of_spin_moments_μB": {"Np": 0.94}, "net_spin_moment_μB_per_formula_unit": 0.94}, "without_it_on_the_same_k_points": {"sizes_of_spin_moments_μB": {"Np": 1.02}, "net_spin_moment_μB_per_formula_unit": 1.0}, "list_of_orders": [{"order": "spins opposed in all of the Np–Np pairs at 6.52 Å", "energy_meV_per_magnetic_atom": -0.2}, {"order": "spins opposed in 2/3 of the Np–Np pairs at 6.52 Å", "energy_meV_per_magnetic_atom": -0.1}, {"order": "spins opposed in 1/3 of the Np–Np pairs at 6.52 Å", "energy_meV_per_magnetic_atom": 0.0}, {"order": "parallel spins", "energy_meV_per_magnetic_atom": 0}]}, "ground_state": {"method": "r²SCAN", "program": "dft", "energy_above_hull_meV_per_atom": 0}, "notes_on_the_results": {"notes": ["By their coarse meshes of k-points, the list's energies can be several meV off.", "The lowest orders that were compared lie within 1 meV per magnetic atom of each other, so in this method the crystal would order only below about 10 K, if at all, unless other pairs of spins couple more strongly.", "The magnetic order is undecided, since the lowest states are too close to rank with confidence. One of them has opposed spins and no net moment, and the values are for another.", "No state is clearly lower than this one, of those found from five collinear starts. The list's distances and energies, per Np, are from rougher runs with fewer k-points, on the structure relaxed from parallel spins. With the full k-points, and relaxed only where that promised a gain, the best other state lies 0.1 meV per Np lower. That is so slight that parallel spins are shown by convention. The list leaves out the state without moments, which lies at +650."]}}